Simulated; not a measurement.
{"formula": "BaHo2ZnO5", "space_group": "Pnma", "property": "relaxed structure and ground state", "method": {"name": "r²SCAN", "program": "our DFT code", "in_general": "The crystal is relaxed with density functional theory in our DFT code, a plane-wave PAW code, using r²SCAN, a meta-GGA functional, with spin. DFT starts from a learned potential's guess (PET-MAD or PET-OMat) where that lies near the starting structure, and from the starting structure too where the guess goes far. A few collinear magnetic orders are tried wherever a moment survives, and the relaxation keeps the starting symmetry unless such an order lowers it. All this is at 0 K, for perfectly ordered crystals, without zero-point energy, spin–orbit coupling, a Hubbard U or long-range dispersion forces.", "caveats": ["Holding 4f in the core leaves false steps in formation energy. Beyond La's own error against measurement, our sesquioxides in plain r²SCAN are bound too weakly by 0.4 eV for each Pr, 0.25 for Nd and 0.1 for Sm, and too strongly by up to 0.1 for Tb to Er and 0.2 for Tm.", "The steps are smaller in alloys. The energy above competing phases mostly cancels these steps. A frozen 4f shell overstates the lanthanides' contraction. In our r²SCAN tests against measured cells, insulators' volumes were typically 2% too large with Pr or Nd and 1 to 2% too small with Dy to Tm, against 0.5% too large with Y, La or Lu.", "Our PAW files hold the 4f electrons of Ho in the core, as those of a trivalent ion, so its 4f moments and levels are left out unless a method treats that shell by name."]}, "notes": ["Ho is calculated as trivalent, with its 4f electrons held in the core, so their moment and levels are left out. Its PAW file is pslibrary's, regenerated by Quantum ESPRESSO 7.5's atomic code with an added f projector that was set by agreement with VASP.", "Holding 4f in the core leaves false steps in formation energy. Beyond La's own error against measurement, our sesquioxides in plain r²SCAN are bound too weakly by 0.4 eV for each Pr, 0.25 for Nd and 0.1 for Sm, and too strongly by up to 0.1 for Tb to Er and 0.2 for Tm. Gd's and Lu's, with 4f in the valence, are 0.15 and 0.2 too weak on that scale. The steps are smaller in alloys. The energy above competing phases mostly cancels these steps. A frozen 4f shell overstates the lanthanides' contraction. In our r²SCAN tests against measured cells, insulators' volumes were typically 2% too large with Pr or Nd and 1 to 2% too small with Dy to Tm, against 0.5% too large with Y, La or Lu."], "structure": {"cell": {"a": 12.267, "b": 5.682, "c": 7.028}, "sites": [["Ba", "4c", 0.1005, 0.25, 0.0775], ["Ho", "4c", 0.2079, 0.25, 0.6205], ["Ho", "4c", 0.4255, 0.25, 0.9006], ["Zn", "4c", 0.3492, 0.25, 0.309], ["O", "4c", 0.3988, 0.25, 0.5758], ["O", "8d", 0.0658, 0.5021, 0.6651], ["O", "8d", 0.2247, 0.0008, 0.3594]], "relaxed_in": "r²SCAN", "starting_structure": "a measured one from the Crystallography Open Database", "before_relaxation": {"space_group": "Pnma", "cell": {"a": 12.348, "b": 5.714, "c": 7.074}, "sites": [["Ba", "4c", 0.0997, 0.25, 0.0765], ["Ho", "4c", 0.208, 0.25, 0.6201], ["Ho", "4c", 0.4256, 0.25, 0.8995], ["Zn", "4c", 0.3504, 0.25, 0.3099], ["O", "4c", 0.4029, 0.25, 0.577], ["O", "8d", 0.0719, 0.503, 0.6618], ["O", "8d", 0.2218, 0.004, 0.3447]]}}, "values": {"volume_Å3_per_atom": 13.61, "density_g_per_cm3": 8.31, "band_gap_eV": 3.64, "least_direct_gap_eV": 3.64, "magnetic_order_without_4f_moments": "none"}, "measured": ["Measured at an unlisted temperature: a = 12.348 Å, b = 5.714 Å and c = 7.074 Å (Nakamura et al., Journal of the Ceramic Society of Japan 126, 292, 2018; COD 1549363). The relaxed volume is 1.9% smaller. In the measured cell, the relaxed fractional coordinates put every atom within 0.12 Å of its measured place."], "notes_on_the_results": {"notes": ["Relaxed BaHo₂ZnO₅: space group Pnma, 36 atoms in the primitive cell, 13.61 Å³ per atom, 8.31 g/cm³", "Neighbours: Ba has 11 O at 2.70 to 3.26 Å and 1 Zn at 3.18 Å. Ho1 and Ho2 have 7 O at 2.28 to 2.36 Å and 1 Zn at 2.79 to 3.02 Å. Zn has 5 O (1 at 1.97, 2 at 2.02 and 2 at 2.11 Å) and 2 Ho at 2.79 and 3.02 Å [ZnO₅ square pyramid]. O1 has 1 Zn at 1.97 Å, 2 Ho at 2.31 and 2.36 Å and 3 Ba (1 at 2.70 and 2 at 2.84 Å). O2 and O3 have 1 Zn at 2.02 to 2.11 Å, 3 Ho at 2.28 to 2.35 Å and 2 Ba at 2.87 to 3.26 Å. The shortest Ho–Ho distance is 3.32 Å, Ba–Ho 3.47 Å and Ba–Ba 3.92 Å.", "Formation energy: −3.210 eV per atom, from bcc Ba (space group Im-3m), hcp Ho (space group P6_3/mmc; taken without spin, though weak 5d moments would lower it by about 20 meV per atom), hcp Zn (space group P6_3/mmc) and O₂ molecules.", "Magnetism: no moments survive from a start with parallel spins. Ho's 4f moment is left out, since its 4f electrons are held in the core.", "Band gap (r²SCAN): 3.64 eV, direct, at Γ."]}, "run_times": {"this_calculation": ["The learned potential PET-OMat, first guess at the structure, which DFT may not use (36 atoms): 9 s on 4 vCPUs (AMD EPYC).", "Our DFT code, r²SCAN single point, 2 runs (36 atoms): 11 s (24 k-points, spin-polarised) and 12 s (80 k-points) on 16 vCPUs (AMD EPYC).", "Our DFT code, r²SCAN relaxation (36 atoms, 24 k-points, 5 steps): 10 s on 16 vCPUs (AMD EPYC).", "Our DFT code, r²SCAN single point with band energies, 3 runs (36 atoms, 24 k-points): from 16 s (bands at 15 k-points) to 39 s (bands at 58 k-points) on 16 vCPUs (AMD EPYC), summing to 81 s.", "Our DFT code, r²SCAN single point with band energies (36 atoms, 24 k-points, bands at 6 k-points): 20 s on 4 vCPUs (AMD EPYC).", "Together these used 32 vCPU-minutes."]}}